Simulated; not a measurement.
{"step": "Ti(CH3)* → Ti* + CH3*", "face": "C54-TiSi₂(111)", "about": "Part of a network of reactions for the thermal atomic layer deposition of TiSi2 on itself. The slab was cut from the crystal at rev-vdW-DF2's lattice (a = 4.805, b = 8.267, c = 8.541 Å), and is 6.9 Å thick, with its lowest 42% of atoms held and Si outermost. In rev-vdW-DF2 it had the lowest surface energy of 26 endings of 9 low-index faces that aren't polar, each in its smallest cell, at chemical potentials midway between those of the film's equilibria with its two neighbouring solids. In rev-vdW-DF2's tests of this slab with Cl, CO and an adatom, a finer k-mesh than the energies' moved an energy of adsorption by up to 0.01 eV (1.1%), a wider cell (where the site was the same) by 0.006 eV (0.5%), and more held layers by 0.04 eV (3.5%), where the percentages are of those energies' mean size. The film is taken to be this form of the crystal, though it may grow in another, or be amorphous.", "method": "Plane-wave PAW DFT in our DFT code. rev-vdW-DF2 made the structures and vibrations, from starts that learned potentials proposed, and r²SCAN+rVV10, optB88-vdW and RPBE are single points on those structures. optB88-vdW is close kin to rev-vdW-DF2, so their agreement shows little, and RPBE has no dispersion, so it binds large fragments too weakly. A star marks what is adsorbed. Each fragment is alone in its cell on a clean face, where a film that grows is crowded and rough. Energies are electronic, with no zero-point energy unless they say so. The slab is Ti24Si48, with its lowest 30 atoms held, in a cell of 1.36 nm² by 22.5 Å, with a dipole correction. Its k-mesh is 2×2 shifted for structures and 3×3 for energies, which are extrapolated from a Gaussian smearing of 0.2 eV. Each energy had a search for lower electronic states. rev-vdW-DF2's also tested for a magnet, and the other methods have spin only where it found one. Wavenumbers are with the slab held still, so by the reduced mass the stretch of a bond to one of its atoms is too low, by up to about half where that atom is much the lighter. Reactants and products are each at their lowest found, and apart, from runs that aren't among those timed here. Atoms count as bonded within 1.22 times the sum of their covalent radii plus 0.1 Å, and hollows of different stacking aren't told apart.", "search": "The learned potential PET-MAD began 18 scans and 40 guesses with the bonds half made, and refined the lowest, which it also tried at 24 other places. Another learned potential climbed from 32 copies of the lowest tops. DFT tried 3 of the lowest paths, and a lower one may exist. Moves between sites and conformers are taken to be faster than the step. One calculator jumped between all these structures, which is the likely cause of any warning on its trajectory's energy.", "known_errors": ["Against 15 barriers of small molecules on Ru, Rh, Ir and NiAl, derived from measurements (three are those of functionals that match molecular beams, one of them RPBE), the mean absolute error was 0.41 eV (46% of the mean size) in rev-vdW-DF2, 0.50 (55%) in r²SCAN+rVV10, 0.35 (39%) in optB88-vdW and 0.16 (18%) in RPBE. On average rev-vdW-DF2 put the 7 from the gas 0.56 eV (77%) too low, the 5 splittings on the surface 0.29 eV (31%) too low and the 3 recombinations 0.28 eV (22%) too high. In rev-vdW-DF2, 29 differences between them of over 0.2 eV (0.87 on average) were 58% off, and 86% had the right sign. So rev-vdW-DF2 missed our pass mark (0.2 eV and 25%, with differences under 50% off and 85% right in sign). RPBE met it. Trends between faces are barely tested. No measured case had a halogen, a precursor or a large ligand, or was on Mo or a silicide.", "In all 26 whole reactions that were checked against tabulated enthalpies (of metal halides, carbonyls and RuO₄), all four methods put the way from the gaseous precursor to the film too far uphill, by a mean 1.6 to 1.9 eV a molecule (47% to 57% of the mean size). Their spread doesn't show this error, and how it's shared among the steps is unknown.", "A random 162 steps were searched again on PET-MAD alone, about three times as hard and from another seed. In rev-vdW-DF2 its top was over 0.1 eV lower (about 14% of a typical barrier) in 24, and that much higher in 11. Only 10 of the lower ones were converged saddles that lead to the products, and those were at most 0.5 eV lower.", "As a test of the program alone, VASP made r²SCAN+rVV10 single points on the same structures for 1099 steps of smaller fragments without spin. Its barriers differed from our DFT code's by a mean 0.004 eV (0.6% of their mean size), and by at most 0.03."], "outcome": "The top is a saddle that was converged on DFT's forces, with a negative curvature along its mode. DFT relaxations from its two sides gave the structures before and after it. Those could stop at 0.05 eV/Å, so either may be a shelf and no true minimum.", "top_above_the_reactants_eV": {"rev-vdW-DF2": 0.33, "r²SCAN+rVV10": 0.4, "optB88-vdW": 0.37, "RPBE": 0.39, "range": "0.07 eV, 19% of their mean size (0.07 eV without RPBE)"}, "reaction_energy_eV": {"rev-vdW-DF2": 0.14, "r²SCAN+rVV10": 0.06, "optB88-vdW": 0.19, "RPBE": 0.26, "range": "0.20 eV, 123% of their mean size (0.13 eV without RPBE)", "signs": "agree"}, "rates": {"about": "By transition-state theory, at kT/h over the highest in free energy of the top and the two sides, with no tunnelling, diffusion or count of equivalent paths. Where two fragments meet, a constant is per site, and is to be multiplied by both coverages. The adsorbate's atoms vibrate harmonically on a rigid slab, with imaginary modes and those under 50 cm⁻¹ raised to that, which understates the entropy of what is loosely bound.", "°C": [200, 300, 400], "forward": {"rev-vdW-DF2_zero_point_change_to_the_top_eV": 0.02, "rev-vdW-DF2_prefactor_over_the_top_at_300_°C_per_s": "3.7e+11", "log10_rate_constant_per_s": {"rev-vdW-DF2": [7.9, 8.5, 8.9], "r²SCAN+rVV10": [7.1, 7.9, 8.4], "optB88-vdW": [7.4, 8.1, 8.6], "RPBE": [7.3, 8.0, 8.5], "range": [0.8, 0.6, 0.5], "range_without_RPBE": [0.8, 0.6, 0.5]}}, "backward": {"rev-vdW-DF2_zero_point_change_to_the_top_eV": -0.05, "rev-vdW-DF2_prefactor_over_the_top_at_300_°C_per_s": "6.3e+12", "log10_rate_constant_per_s": {"rev-vdW-DF2": [11.2, 11.5, 11.7], "r²SCAN+rVV10": [9.6, 10.2, 10.6], "optB88-vdW": [11.3, 11.6, 11.9], "RPBE": [11.8, 12.1, 12.2], "range": [2.2, 1.9, 1.6], "range_without_RPBE": [1.7, 1.4, 1.3]}}}, "in_rev-vdW-DF2": {"apart": {"Ti(CH3)*": "Ti to 4 Si and 2 Ti", "Ti*": "Ti to 4 Si and 2 Ti", "CH3*": "C to 1 Si"}, "along_the_path": {"before": {"eV_against_the_top_on_the_structures_mesh": -0.31, "parting_Ti1–C2_Å": 2.08, "bonded": "Ti to 4 Si and 2 Ti"}, "top": {"eV_against_the_top_on_the_structures_mesh": 0.0, "parting_Ti1–C2_Å": 2.19, "bonded": "Ti to 4 Si and 2 Ti; C to 1 Si"}, "after": {"eV_against_the_top_on_the_structures_mesh": -0.3, "parting_Ti1–C2_Å": 3.92, "bonded": "Ti to 4 Si and 2 Ti; C to 1 Si"}}, "at_the_top": {"bonds_to_the_slab_Å": {"Ti1–Si(s)": [2.49, 2.6, 2.62, 2.65], "Ti1–Ti(s)": [2.67, 3.14], "C2–Si(s)": [2.29]}, "own_bonds_Å": {"Ti1–C2": 2.19, "C2–H3": 1.1, "C2–H4": 1.11, "C2–H5": 1.11}, "bader_charge_e": 0.63, "bader_charges_e": {"Ti1": 1.11, "C2": -0.54, "H3": 0.05, "H4": 0.0, "H5": -0.0}, "work_function_eV": {"clean": 4.68, "with_it": 4.26}, "d_band_centre_of_the_bonded_atoms_when_clean_eV": 1.08, "largest_move_of_a_slab_atom_Å": 0.25, "wavenumbers_cm-1": "34i 113 172 182 218 269 353 524 551 1127 1353 1389 2803 2884 3009", "structure_Å": "Ti1 0.00 0.00 0.66; C2 0.64 -1.31 2.29; H3 1.08 -2.21 2.75; H4 -0.40 -1.25 2.67; H5 1.25 -0.45 2.64; Ti(s) -0.30 0.29 -1.98; Ti(s) 2.62 -0.48 -1.00; Si(s) 1.49 1.79 -0.48; Si(s) -1.19 -1.94 -0.64; Si(s) -2.01 1.63 0.09; Si(s) 1.08 -2.21 0.23"}}, "run_times": ["a search for a fragment's poses with the learned potential PET-MAD (77 atoms): 113 s on 16 vCPUs (AMD EPYC).", "a search for a step's saddles with the learned potential PET-MAD (77 atoms): 810 s on 16 vCPUs (AMD EPYC).", "rev-vdW-DF2 search for a saddle and its ends in our DFT code, with the learned potential PET-MAD choosing the steps, 2 runs (77 atoms): 808 to 1,552 s each on 16 vCPUs (AMD EPYC).", "rev-vdW-DF2 relaxation of a slab in our DFT code (72 atoms): 25 s on 16 vCPUs (AMD EPYC).", "rev-vdW-DF2 single point on a slab in our DFT code, with a search for lower electronic states, 3 runs (72 to 77 atoms): 15 to 209 s each on 16 vCPUs (AMD EPYC).", "r²SCAN+rVV10 single point on a slab in our DFT code, with a search for lower electronic states, 2 runs (72 to 77 atoms): 68 to 130 s each on 16 vCPUs (AMD EPYC).", "optB88-vdW single point on a slab in our DFT code, with a search for lower electronic states, 2 runs (72 to 77 atoms): 23 to 61 s each on 16 vCPUs (AMD EPYC).", "RPBE single point on a slab in our DFT code, with a search for lower electronic states, 2 runs (72 to 77 atoms): 29 to 31 s each on 16 vCPUs (AMD EPYC).", "searches for saddles and their ends with a learned potential, and not DFT (77 atoms): 28 s on one shared H100.", "rev-vdW-DF2 force constants of an adsorbate by finite differences in our DFT code (77 atoms): 726 s on 16 vCPUs (AMD EPYC)."]}